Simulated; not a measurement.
{"title": "Diffusion of Cr through NiSi₂, by Ni vacancies", "series": ["Cr in silicides, on a metal's site", "Guests in NiSi₂, on the Ni site"], "method": "Plane-wave PAW DFT in our DFT code, in a neutral periodic cell of the ideal crystal, of fixed size, at 0 K, with no zero-point energy or spin–orbit coupling. The learned potentials PET-MAD-S 1.6 and PET-OMat-S 1.0 proposed starting structures, and give none of the values. r²SCAN relaxed them with quicker settings: a 2×2×2 k-mesh, a smearing of 0.2 eV, coarser grids, larger cores for a host's late metals, and plane waves that fade out around 390 eV. r²SCAN's energies are single points at those structures, on a 5×5×5 mesh (interpolated from a coarser one) with that cutoff at 510 eV and a search for lower electronic and magnetic states, and are extrapolated from a smearing of 0.1 eV to none. PBEsol, RPBE and optB86b-vdW gave single points on the coarse mesh, with spin only where r²SCAN has moments and with those structures stretched to each one's own lattice, and take r²SCAN's correction for the mesh.", "search": "As the barrier was high, each potential led a search of its own. In the one that is kept, the potential found 28 forms and tried 141 paths between them. Over both, r²SCAN made 34 relaxations, screened the saddles that could matter by single points, and made 14 climbing-image elastic bands, from bent starts. No saddle's vibrations were calculated. The search allows one vacancy, within 6.9 Å of the guest, and at most one host atom on a wrong site, so it leaves out clusters of vacancies. This is diffusion through the perfect lattice, while in a real film grain boundaries are often much faster.", "definitions": "The migration barrier is the highest saddle of the lowest path found on which the guest can travel without end, over the defect's lowest form. The pair has to travel as a whole, so the vacancy must also get round the guest, or leave it and come back. A binding energy is positive where the two attract. The activation energies are the highest saddle over the lone guest on its site, with and without the cost of making the vacancy, and hold at low temperature while few guests are paired. But where a vacancy costs less than the binding energy, most guests on these sites are paired in equilibrium, so the one with equilibrium vacancies counts from the pair, and equals the migration barrier. Clusters aren't allowed for. A guest that prefers another sort of site has to pay that difference too. A removed host atom goes to a reservoir at either of two limits. Each is where the host meets that pure element (face-centred cubic Ni; diamond-cubic Si) or, if that comes first, where the other element's vacancies cost nothing. Each method has its own limits, which are named as in r²SCAN. These are outer bounds, which ignore antisites, the host's other compounds and any that the guest would form. A relaxation volume is by how much the defect would swell a free crystal, and directions are on the conventional cell's three axes.", "known_errors": "Against measurements, the main method's activation energies with equilibrium vacancies, taken at a pure element's chemical potential or midway between the two and not at these records' narrower limits, were 51% off on average (2.25 eV, and at worst 101% too high, for Mo in MoSi₂) for 10 cases in TiC, ZrC, NbC, NiAl, MoSi₂, TiSi₂, CoSi₂ and TiN, and 9 were too high. That misses our mark for the values. The other functionals erred alike. The cell's size and the search's limits explain a part. The rest, which wasn't tested, is probably that real samples are off stoichiometry, and diffuse by clusters of defects or along boundaries. So diffusion in a real film may be many decades faster. The barrier wasn't checked apart from the other terms. In tests, a final mesh 1.6 times as dense moved 9 barriers by 0.01 eV on average (0.4% of their size, and 0.03 eV at most), and 21 vacancies' formation energies by 0.03 eV on average (1.4% of their size, and 0.13 eV at most). Cells of twice the size moved 14 barriers by 0.09 eV on average (3.0% of their size, and 0.39 eV at most), and 12 vacancies' formation energies by 0.07 eV on average (2.3% of their size, and 0.29 eV at most). VASP in our DFT code's place moved 7 barriers by 0.01 eV on average (0.3% of their size, and 0.02 eV at most), and 4 vacancies' formation energies by 0.01 eV on average (0.3% of their size, and 0.02 eV at most). The search can miss a lower path or form. Of 53 routes that a test searched again, twice as hard and with other potentials, 4 ended with a saddle or a resting form over 0.1 eV lower, and 2 with one that much higher, by up to 23% of the barrier. Binding energies are less sure in proportion. The denser mesh moved 7 of them by 0.03 eV on average (9% of their size, and 0.06 eV at most), and the larger cells moved 10 by 0.04 eV (10%, and 0.14 eV at most).", "doubts": ["Some of these results are doubtful; see the notes after them."], "host": {"name": "NiSi₂", "structure": "fluorite", "space_group": "Fm-3m (225)", "r²SCAN lattice constants, Å": [5.386, 5.386, 5.386], "r²SCAN bulk modulus, GPa": 161, "supercell": "192 sites, at least 15.23 Å from their images", "formation energy, eV per atom": {"r²SCAN": -0.35, "PBEsol": -0.45, "RPBE": -0.31, "optB86b-vdW": -0.33}, "r²SCAN mean Bader charges, e": {"Ni": -0.97, "Si": 0.49}, "r²SCAN chemical potentials, in eV from the pure elements'": {"Ni-rich (where Si vacancies cost nothing)": {"Ni": -0.71, "Si": -0.17}, "Si-rich": {"Ni": -1.05, "Si": 0.0}}}, "values": {"migration barrier, eV": {"r²SCAN": 2.95, "PBEsol": 2.73, "RPBE": 2.44, "optB86b-vdW": 2.48}, "vacancy's formation energy, eV": {"against pure Ni": {"r²SCAN": 2.5, "PBEsol": 2.41, "RPBE": 2.22, "optB86b-vdW": 2.18}, "Ni-rich (where Si vacancies cost nothing)": {"r²SCAN": 1.78, "PBEsol": 2.41, "RPBE": 2.22, "optB86b-vdW": 2.18}, "Si-rich": {"r²SCAN": 1.45, "PBEsol": 1.05, "RPBE": 1.28, "optB86b-vdW": 1.2}}, "activation energy with equilibrium vacancies, eV": {"Ni-rich (where Si vacancies cost nothing)": {"r²SCAN": 4.68, "PBEsol": 5.08, "RPBE": 4.59, "optB86b-vdW": 4.6}, "Si-rich": {"r²SCAN": 4.34, "PBEsol": 3.72, "RPBE": 3.65, "optB86b-vdW": 3.62}}, "binding energy of the lowest pair, eV": {"r²SCAN": 0.06, "PBEsol": 0.05, "RPBE": 0.07, "optB86b-vdW": 0.06}, "activation energy at a fixed concentration of vacancies, eV": {"r²SCAN": 2.89, "PBEsol": 2.67, "RPBE": 2.37, "optB86b-vdW": 2.42}, "r²SCAN binding energy of a pair 6.6 Å apart, eV": -0.03, "the path's highest hop that moves the guest": {"in which": "the guest moves 2.03 Å", "its top over the lowest pair, eV": {"r²SCAN": 2.18, "PBEsol": 2.54, "RPBE": 1.91, "optB86b-vdW": 2.29}}, "directions": "That barrier is for travel in all three dimensions.", "agreement": "r²SCAN, PBEsol, RPBE and optB86b-vdW put the migration barrier from 2.44 to 2.95 eV, a spread of 17% of r²SCAN's value."}, "rates": {"about": "Each is log₁₀ of a rate in s⁻¹, as ν exp(−E/kT) with that functional's energy. ν is 5.6 THz, the frequency in a sine-shaped well of the limiting hop's r²SCAN height, length and mass. That leaves out the entropy and the number of equivalent hops, which can add two or more decades, and an error of 0.1 eV is 0.75 decades at 400 °C.", "one pair's passages over the highest saddle": {"100 °C": {"r²SCAN": -27.1, "PBEsol": -24.1, "RPBE": -20.2, "optB86b-vdW": -20.7}, "400 °C": {"r²SCAN": -9.3, "PBEsol": -7.7, "RPBE": -5.5, "optB86b-vdW": -5.8}, "800 °C": {"r²SCAN": -1.1, "PBEsol": -0.0, "RPBE": 1.3, "optB86b-vdW": 1.1}}}, "the lowest form, in r²SCAN": {"form": "The guest is on a site of Ni, 0.07 Å from its centre. Empty site: Ni (3.7 Å from the guest).", "guest's nearest atoms' distances, Å": {"Si": [2.32, 2.32, 2.32, 2.32, 2.32, 2.32, 2.34, 2.34]}, "guest's Bader charge, e": 0.06, "guest's Bader volume, Å³": 10.8, "guest's moment, μB": 0.0, "relaxation volume, Å³": -8.1, "atoms around the guest (x y z from it, Å)": "Si 1.35 1.33 1.33; Si -1.35 1.33 1.33; Si 1.34 1.31 -1.38; Si 1.34 -1.38 1.31; Si -1.34 -1.38 1.31; Si -1.34 1.31 -1.38; Si -1.32 -1.36 -1.36; Si 1.32 -1.36 -1.36"}, "the highest saddle, in r²SCAN": {"on a hop in which": "an atom of Ni moves 2.77 Å", "that atom's nearest atoms' distances, Å": {"Si": [2.13, 2.13, 2.18, 2.18], "Cr": [2.71]}, "guest's nearest atoms' distances, Å": {"Si": [2.33, 2.33, 2.33, 2.35, 2.35, 2.36, 2.37, 2.37], "Ni": [2.71]}, "guest's Bader charge, e": 0.16, "guest's Bader volume, Å³": 10.6, "guest's moment, μB": 0.0, "relaxation volume, Å³": 0.5, "atoms around the guest (x y z from it, Å)": "Si 1.23 1.13 -1.62; Si -1.42 1.29 1.31; Si 1.28 1.05 1.64; Si -1.40 1.24 -1.41; Si -1.35 -1.43 1.29; Si 1.33 -1.46 1.29; Si 1.31 -1.44 -1.35; Si -1.34 -1.42 -1.36; Ni 1.07 2.49 0.08"}, "path": {"about": "Energies here are r²SCAN's with the quicker settings, over form A, which is the lowest with the final ones. These hops can be repeated without end, and each round advances the guest by 1.9 Å along [1 1 0] on average.", "forms": {"A": {"energy, eV": 0.0, "form": "The guest is on a site of Ni, 0.07 Å from its centre. Empty site: Ni (3.7 Å from the guest)."}, "B": {"energy, eV": 2.49, "form": "The guest is on a site of Ni, 0.17 Å from its centre. Empty or shared sites: Ni (3.7 Å from the guest), Ni (3.7 Å from the guest). An atom of Ni (2.7 Å from the guest) lies off the sites, 2.33 Å from an atom of Si."}, "C": {"energy, eV": 1.29, "form": "The guest is on a site of Ni, 0.16 Å from its centre. Empty or shared site: Si (2.2 Å from the guest). An atom of Si (3.5 Å from the guest) stands on a site of Ni."}, "D": {"energy, eV": 1.7, "form": "The guest is on a site of Si, 0.15 Å from its centre. Empty or shared site: Ni (2.2 Å from the guest). An atom of Si (2.4 Å from the guest) stands on a site of Ni."}}, "hops": [{"from": "A", "to": "B", "in which": "an atom of Ni moves 2.77 Å", "top, eV": 2.96}, {"from": "B", "to": "A", "in which": "an atom of Ni moves 2.77 Å", "top, eV": 2.96}, {"from": "A", "to": "C", "in which": "an atom of Si moves 2.11 Å", "top, eV": 1.42}, {"from": "C", "to": "D", "in which": "the guest moves 2.03 Å", "top, eV": 2.24}, {"from": "D", "to": "D", "in which": "an atom of Si moves 2.08 Å and an atom of Si moves 2.08 Å", "top, eV": 2.12}, {"from": "D", "to": "C", "in which": "the guest moves 2.03 Å", "top, eV": 2.24}, {"from": "C", "to": "A", "in which": "an atom of Si moves 2.11 Å", "top, eV": 1.42}]}, "notes_on_the_results": {"doubts": ["A host atom's hop limits the path, and atoms can take wrong sites well under its top. Cycles with two host atoms on wrong sites weren't tried, so the barrier is an upper bound."]}, "run_times": ["r²SCAN relaxation of the perfect supercell, in our DFT code (192 atoms): 103 s on 16 vCPUs (AMD EPYC).", "r²SCAN single points at the full cutoff, on the fine mesh with a search for lower electronic states, and on the coarse mesh, in our DFT code, 7 runs (191 to 192 atoms): 51 to 120 s each on one H100.", "single points in PBEsol, RPBE, optB86b-vdW, in our DFT code, 4 runs (191 to 192 atoms): 13 to 63 s each on one H100.", "relaxations of a reference crystal or molecule in each functional, in our DFT code, 8 runs (1 to 8 atoms): 6 to 24 s each on 8 vCPUs (AMD EPYC).", "a search for forms and paths with the learned potential PET-MAD-S 1.6, which only proposes structures (191 atoms): 2,151 s on 16 vCPUs (Intel Xeon).", "a stretch of the search for the lowest path, which is many r²SCAN relaxations and elastic bands, in our DFT code, 2 runs (191 atoms): 525 to 730 s each on one H100.", "a search for forms and paths with the learned potential PET-OMat-S 1.0, which only proposes structures (191 atoms): 1,804 s on 8 vCPUs (Intel Xeon).", "a search for single sites' forms with the learned potential PET-MAD-S 1.6, which only proposes structures, 2 runs (191 to 192 atoms): 154 to 350 s each on 8 vCPUs (AMD EPYC).", "r²SCAN relaxations of one site, in our DFT code, 2 runs (191 to 192 atoms): 213 to 398 s each on 8 vCPUs (AMD EPYC, AMD EPYC 9755)."]}